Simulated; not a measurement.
{"formula": "Rb2Ba3Cu2Sb2S10", "space_group": "C2/m", "property": "spin–orbit splittings at the band edges", "method": {"name": "r²SCAN with spin–orbit coupling", "program": "dft", "known_error": "In our tests on 11 semiconductors with no atom heavier than tellurium, r²SCAN's split-off energies were typically 5% under the measured ones (in Carrier and Wei, arXiv:cond-mat/0403409), while its gaps are usually too narrow, and its spin splittings have had only one test against measurement (Sakano et al., arXiv:1205.3005)."}, "notes": ["The bands, and so the gap, were made self-consistent with spin–orbit coupling, with no atom moved.", "The crystal has an inversion, which with time reversal keeps every level twofold, so no band's spins are split.", "Coordinates of k are in the reciprocal axes of the conventional cell.", "The remaining notes are on the crystal's structure and ground state.", "r²SCAN+rVV10 puts Cu's and Ag's filled d levels too high, so such a compound's gap is typically 0.6 to 1.1 eV too narrow, and can close."], "values": {"r²SCAN_gap_without_the_coupling_eV": 1.52, "r²SCAN_gap_with_the_coupling_eV": 1.51, "valence_top_at": "near k = (0.98, 0.4, −0.5)", "conduction_bottom_at": "near k = (0.7, 0.32, 0.08)", "valence_spin_splitting_meV": 0, "valence_spin_splitting_coefficient_α_eV_Å": 0, "conduction_spin_splitting_meV": 0, "conduction_spin_splitting_coefficient_α_eV_Å": 0}, "structure": {"cell": {"a": 15.878, "b": 7.344, "c": 9.257, "beta": 116}, "sites": [["Rb", "4i", 0.2895, 0, 0.066], ["Ba", "2a", 0, 0, 0], ["Ba", "4i", 0.1664, 0, 0.5098], ["Cu", "4h", 0, 0.2927, 0.5], ["Sb", "4i", 0.4331, 0, 0.7814], ["S", "4i", 0.3825, 0, 0.4919], ["S", "8j", 0.0653, 0.1464, 0.738], ["S", "8j", 0.1698, 0.2551, 0.2198]], "relaxed_in": "r²SCAN+rVV10", "starting_structure": "a calculated one from the Open Quantum Materials Database"}, "ground_state": {"method": "r²SCAN+rVV10", "program": "dft", "energy_above_hull_meV_per_atom": 0, "magnetic_order": "none"}, "notes_on_the_results": {"notes": ["Without the coupling, neither edge is a threefold level that lies clear of the other bands, so no split-off energy is given."]}, "run_times": {"this_property": ["r²SCAN single point (19 atoms, 3×3×3 k-mesh): 17 s on 4 vCPUs (AMD EPYC).", "r²SCAN single point (19 atoms, 100 k-points): 13 s on 16 vCPUs (AMD EPYC).", "r²SCAN single point with band energies, 3 runs (19 atoms, 3×3×3 k-mesh): from 11 s (bands at 17 k-points) to 17 s (bands at 60 k-points) on 16 vCPUs (AMD EPYC), summing to 43 s.", "r²SCAN+SOC single point with band energies (19 atoms, 3×3×3 k-mesh, with a search for the band edges over many further k-points): 26 s on 16 vCPUs (AMD EPYC).", "Together these used 23 vCPU-minutes."]}}